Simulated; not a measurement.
{"reaction": "CH3F → CH2F + H", "what": "Loss of H from fluoromethane as a radical, in the gas", "about": "Each species is calculated as one uncharged molecule in vacuum, in its lowest form found, whatever its form in a real solid, liquid or vapour. Molecules are chosen to fill series, and some have never been made.", "series": ["Loss of H from MH3F as a radical, in the gas", "Loss of H from CH3Z as a radical, in the gas", "Loss of H from CHₙF₄₋ₙ as a radical, in the gas"], "method": {"program": "The DFT code, in Gaussian basis sets, with all electrons and scalar relativity (X2C).", "structures": "Shapes, conformers and spins were searched with the learned potential OrbMol-v2. The lowest few of each spin were then relaxed in PBE0-D3(BJ), which also gave the harmonic vibrations. That used x2c-TZVPPall on C and H, and the energies' basis on other atoms.", "energies": "Single points on those structures, each with a search for lower electronic states, in x2c-TZVPPall (quadruple zeta from K on) with added diffuse functions, and with no counterpoise correction. Open shells are unrestricted, and so is a singlet where that lowers it. Each species has the spin that is lowest in ωB97M-V, which is the main method. ωB97M(2) is a double hybrid.", "CCSD(T)": "On restricted Hartree–Fock orbitals, in x2c-TZVPPall, plus MP2's change on going to x2c-QZVPPall with added diffuse functions. Hf to Hg instead have cc-pwCVTZ-PP and cc-pwCVQZ-PP, with core potentials. The valence is correlated, with any shells just under it, and the rest is frozen. It isn't extrapolated to a complete basis.", "thermal_terms": "An ideal gas at 1 bar, of rigid rotors with PBE0-D3(BJ)'s unscaled harmonic vibrations. The entropy of modes under about 100 cm⁻¹ is damped by Grimme's formula. Only one conformer counts, so entropies and free energies of floppy molecules are rough. All the methods share these terms, and the spin–orbit shift.", "charges_and_bond_orders": "Intrinsic charges and spin populations come from the DFT code's own form of intrinsic atomic orbitals, and bond orders are Wiberg–Mayer indices in similar orbitals.", "spin_orbit_coupling": "Only degenerate radicals' first-order lowering is counted, from their PBE0 orbitals, or for a free atom from the DFT code's built-in PBE atom."}, "check_against_measurements": "On 36 measured main-group bond enthalpies (nearly all to H, halogens or alkyls, and none of them to Ga or In), ωB97M-V is off by a mean of 10 kJ/mol (3.1%), and passes the marks that were set beforehand. Its changes between like molecules are 18% off, and 40 of the 40 clear ones have the right sign. The other methods' mean errors are PBE0-D3(BJ) 4.7% on 39, r²SCAN-D4 5.4% on 39, ωB97M(2) 3.3%, CCSD(T) 3.3% on 38. Cases that the two ωB97M functionals were probably fitted to don't count for those.", "check_of_the_search": "Of 139 random reactions that were searched again, with 2.5 times the effort and other random starts, 0 of 263 species and 2 of 32 saddles came out over 4 kJ/mol lower. The largest fall in a barrier was 41 kJ/mol (13%). The reaction enthalpies moved by a mean of 0.1 kJ/mol (0.04%). That leaves out 1 whose repeat hadn't ended.", "products_less_reactants": {"enthalpy_at_298_K_kJ_per_mol": {"ωB97M-V": 420.3, "PBE0-D3(BJ)": 405.8, "r²SCAN-D4": 400.1, "ωB97M(2)": 422.6, "CCSD(T)": 421.8}, "agreement": "The 5 values agree on its sign. They span 23 kJ/mol, or 5% of ωB97M-V's.", "its_parts_kJ_per_mol": {"ωB97M-V electronic energy": 452.2, "spin–orbit shift": 0.0, "PBE0-D3(BJ) zero-point energy": -38.6, "heating to 298 K": 6.7}, "PBE0-D3(BJ)_entropy_at_298_K_J_per_mol_K": 122, "ωB97M-V_Gibbs_energy_at_1_bar_kJ_per_mol": {"298 K": 384, "500 K": 358, "700 K": 330}, "D3(BJ)_dispersion's_part_of_PBE0's_value_kJ_per_mol": 0.7}, "the_broken_bond_in_PBE0-D3(BJ)": {"ligand": "H", "distances_Å": {"C–H": 1.091}, "bond_order": 0.94, "relaxed_force_constant_N_per_m": 527, "ligand's_intrinsic_charge_e": 0.18, "ligand's_Bader_charge_e": 0.02, "electronic_energy_to_part_the_unrelaxed_fragments_kJ_per_mol": 460, "their_relaxation_afterwards_kJ_per_mol": {"the rest": -22, "the ligand": 0}}, "ceilings_on_the_rate": {"method": "A rough ceiling, as no path was searched: the equilibrium constant, times the rate at which the two products would rejoin if every collision of hard spheres 5 Å across did so, and at most kT/h. A barrier to rejoining, a change of spin or the need to line up makes the real rate lower, perhaps by powers of ten. It's the forward rate alone, in the high-pressure limit, so a small molecule at a reactor's pressure can be far slower, and a surface far faster. The rates aren't checked against measurements, and an error of 10 kJ/mol changes one 8-fold at 300 °C. The methods share their entropies, whose error can be tenfold too, and isn't in the spread.", "200 °C": {"log10_of_the_rate_per_s": {"ωB97M-V": -29.3, "PBE0-D3(BJ)": -27.7, "r²SCAN-D4": -27.1, "ωB97M(2)": -29.6, "CCSD(T)": -29.5}, "spread_across_methods_in_powers_of_ten": 2.5, "in_ωB97M-V": {"set_by": "the products' parting", "ΔH_kJ_per_mol": 424, "log10_of_the_prefactor_of_exp(−ΔH/RT)_per_s": 17.5}}, "300 °C": {"log10_of_the_rate_per_s": {"ωB97M-V": -21.2, "PBE0-D3(BJ)": -19.8, "r²SCAN-D4": -19.3, "ωB97M(2)": -21.4, "CCSD(T)": -21.3}, "spread_across_methods_in_powers_of_ten": 2.1, "in_ωB97M-V": {"set_by": "the products' parting", "ΔH_kJ_per_mol": 426, "log10_of_the_prefactor_of_exp(−ΔH/RT)_per_s": 17.7}}, "400 °C": {"log10_of_the_rate_per_s": {"ωB97M-V": -15.4, "PBE0-D3(BJ)": -14.3, "r²SCAN-D4": -13.8, "ωB97M(2)": -15.6, "CCSD(T)": -15.5}, "spread_across_methods_in_powers_of_ten": 1.8, "in_ωB97M-V": {"set_by": "the products' parting", "ΔH_kJ_per_mol": 428, "log10_of_the_prefactor_of_exp(−ΔH/RT)_per_s": 17.8}}}, "species": [{"species": "CH3F", "name": "fluoromethane", "formula": "CH3F", "spin": "singlet", "starts_relaxed": {"by the learned potential": 16, "by DFT, until clearly higher": 3}, "in_PBE0-D3(BJ)": {"bonds_to_the_centre": [{"ligand": "H", "count": 3, "distances_Å": {"C–H": 1.091}, "bond_order": 0.94, "relaxed_force_constant_N_per_m": 527, "ligand's_intrinsic_charge_e": 0.18}, {"ligand": "F", "count": 1, "distances_Å": {"C–F": 1.378}, "bond_order": 0.88, "relaxed_force_constant_N_per_m": 531, "ligand's_intrinsic_charge_e": -0.35}], "angles_degrees": {"F–C–H": [109], "H–C–H": [110]}, "centre's_charge_e": {"intrinsic": -0.2, "Bader": 0.6}, "dipole_moment_D": 1.78, "highest_filled_level_eV": -9.87, "orbital_gap_eV": 9.78, "zero_point_energy_kJ_per_mol": 103.2, "entropy_at_298_K_J_per_mol_K": 223, "strongest_harmonic_infrared_bands_[cm⁻¹,km/mol]": [[1090, 112], [1197, 1], [1490, 11], [3046, 32], [3135, 56]], "atoms_Å": "C 0.000 0.000 0.000; H 0.797 -0.594 -0.450; H 0.311 1.043 0.076; H -0.242 -0.390 0.990; F -1.121 -0.076 -0.798"}}, {"species": "CH2F", "name": "fluorodihydridocarbon", "formula": "CH2F", "spin": "doublet", "⟨S²⟩_in_ωB97M-V": 0.753, "starts_relaxed": {"by the learned potential": 16, "by DFT, until clearly higher": 3}, "in_PBE0-D3(BJ)": {"bonds_to_the_centre": [{"ligand": "H", "count": 2, "distances_Å": {"C–H": 1.081}, "bond_order": 0.94, "relaxed_force_constant_N_per_m": 563, "ligand's_intrinsic_charge_e": 0.19}, {"ligand": "F", "count": 1, "distances_Å": {"C–F": 1.331}, "bond_order": 1.04, "relaxed_force_constant_N_per_m": 660, "ligand's_intrinsic_charge_e": -0.27}], "angles_degrees": {"F–C–H": [115], "H–C–H": [125]}, "centre's_charge_e": {"intrinsic": -0.1, "Bader": 0.53}, "centre's_intrinsic_spin_population": 0.96, "dipole_moment_D": 1.27, "highest_filled_level_eV": -6.45, "orbital_gap_eV": 5.08, "zero_point_energy_kJ_per_mol": 64.7, "entropy_at_298_K_J_per_mol_K": 230, "strongest_harmonic_infrared_bands_[cm⁻¹,km/mol]": [[508, 53], [1172, 7], [1212, 126], [3149, 12], [3307, 6]], "atoms_Å": "C 0.000 0.000 0.000; H 0.641 -0.667 -0.559; H 0.028 1.079 -0.064; F -0.444 -0.485 1.157"}}, {"species": "H", "name": "hydrogen atom", "formula": "H", "smiles": "[H]", "spin": "doublet", "⟨S²⟩_in_ωB97M-V": 0.75}], "run_times": ["search over shapes, conformers and spins, with the learned potential OrbMol-v2, 2 runs (4 to 5 atoms): 12 to 16 s each on 4 vCPUs (AMD EPYC).", "PBE0-D3(BJ) relaxations and vibrations, in the DFT code, 3 runs (1 to 5 atoms): 4 to 23 s each on 4 vCPUs (AMD EPYC, Intel Xeon).", "single points in four functionals, with PBE0's charges and bond orders, in the DFT code, 3 runs (1 to 5 atoms): 7 to 17 s each on 4 vCPUs (AMD EPYC, Intel Xeon).", "CCSD(T) in a triple-zeta basis, and MP2 in a quadruple-zeta one, in the DFT code, 3 runs (1 to 5 atoms): 2 to 9 s each on 4 vCPUs (AMD EPYC).", "PBE0-D3(BJ) single points of the two unrelaxed fragments, in the DFT code (4 atoms): 5 s on 4 vCPUs (AMD EPYC)."]}